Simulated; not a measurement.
{"formula": "NaTlSnF6", "space_group": "P312", "property": "orbital make-up of the electronic states", "method": {"name": "r²SCAN, with Löwdin's projections of the states", "program": "our DFT code", "known_error": "In our tests on 61 crystals, our DFT code and VASP agreed within 0.05 eV on a centre and 1 point on a share nine times in ten, but another choice of orbitals often changes a share by 10 to 60% of itself, and typically moves a centre by 0.1 eV, or by 0.3 for an early metal's d and 0.7 for a metal's p."}, "notes": ["Our DFT code projects the states on free atoms' orbitals, made orthogonal by Löwdin's method, and our own script averages over energy, so counts and shares are approximate.", "A shell's centre is the mean energy of the middle 80% of its filled states, over all its element's atoms, and its marks are the means around their 10% and 90% points. Its count includes its share of the bonds, so a formally empty shell has one too.", "What a shell has below the lowest energy that is counted, as in the 2s bands of N, O and F, is left out, so its count can be short.", "Energies are from the valence-band top, and states are counted down to −12 eV, or −17 for Tl 6s and Sn 5s. A shell may have gaps between its marks, so its centre is a mean and needn't be a level. Weight in a distant band can pull a mark far out, and the centre too.", "The shares of the highest filled and the lowest empty state are means over any states that are degenerate with them. Those within 0.3 eV can differ, since a flatter band nearby can outweigh that state.", "The rest of the states lies in shells that aren't named, such as most elements' outer s, or in no orbital, as between the atoms. Most metals' empty p shells aren't projected on, so their neighbours' counts and shares take in part of that weight.", "These states are calculated without spin–orbit coupling, which would split Sn 5p and Tl 6p.", "The remaining notes are on the crystal's structure and ground state.", "Without spin–orbit coupling, the gap in r²SCAN of a halide of Tl or Pb is typically about 10% too narrow."], "values": {"filled_shells": {"Tl 6s": {"electrons_per_atom": 1.9, "centre_eV": -1.25, "lower_mark_eV": -4.0, "upper_mark_eV": -0.2}, "Tl 6p": {"electrons_per_atom": 0.3, "centre_eV": -2.92, "lower_mark_eV": -4.3, "upper_mark_eV": -2.2}, "Sn 5s": {"electrons_per_atom": 0.5, "centre_eV": -6.49, "lower_mark_eV": -6.6, "upper_mark_eV": -6.4}, "Sn 5p": {"electrons_per_atom": 0.7, "centre_eV": -4.16, "lower_mark_eV": -4.5, "upper_mark_eV": -2.9}, "F 2p": {"electrons_per_atom": 5.6, "centre_eV": -2.71, "lower_mark_eV": -4.5, "upper_mark_eV": -1.9}}, "shares_within_0.3_eV_of_the_valence_band_top_percent": {"Tl 6s": 62, "F 2p": 35, "Sn 5p": 1, "the rest": 2}, "shares_within_0.3_eV_of_the_conduction_band_bottom_percent": {"Tl 6p": 32, "Sn 5s": 28, "F 2p": 17, "Tl 6s": 1, "the rest": 23}, "shares_of_the_highest_filled_state_percent": {"Tl 6s": 60, "F 2p": 39, "the rest": 1}, "shares_of_the_lowest_empty_state_percent": {"Tl 6p": 35, "Sn 5s": 25, "F 2p": 15, "the rest": 25}}, "structure": {"cell": {"a": 5.799, "c": 5.713}, "sites": [["Na", "1a", 0, 0, 0], ["Tl", "1d", "1/3", "2/3", 0.5], ["Sn", "1e", "2/3", "1/3", 0], ["F", "6l", 0.3745, 0.0621, 0.8054]], "relaxed_in": "r²SCAN", "starting_structure": "a calculated one from the Alexandria database"}, "ground_state": {"method": "r²SCAN", "program": "our DFT code", "energy_above_hull_meV_per_atom": 23, "magnetic_order": "none"}, "run_times": {"this_property": ["Our DFT code, r²SCAN single point with density of states (9 atoms, 5×5×5 k-mesh, 1,210-point k-mesh for the density of states): 9 s on 16 vCPUs (AMD EPYC)."]}}